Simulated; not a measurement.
{"formula": "In2Si2O7", "space_group": "C2/m", "property": "relaxed structure and formation energy", "method": {"name": "r²SCAN", "program": "dft", "known_error": "On oxides and halides in our tests, it missed measured formation enthalpies by 0.07 eV per atom and volumes by 1% on average. Its competing phases and elements may have used one too. Put on one zero, their energies agreed within 0.13 meV per atom in nine of ten, but about one magnetic run in fifty ended in another state."}, "notes": ["A learned potential took the relaxation's first steps, and DFT finished it. No distortion of lower symmetry was looked for, except any that an order of spins or orbitals brings, so the crystal may be unstable against one.", "The hull is built from a list of measured and predicted phases of these elements, in the same method. Most of those were relaxed by a learned potential and then loosely by DFT, which in a few left the potential's cell as it was.", "A label such as O1 counts that element's sites, in the structure's order.", "The formation energy is relative to tetragonal In, diamond Si and O₂ molecules.", "The gap in r²SCAN is typically 20 to 30% too narrow, by our tests."], "values": {"formation_energy_eV_per_atom": -2.511, "energy_above_hull_meV_per_atom": 0, "cohesive_energy_eV_per_atom": 5.6, "band_gap_eV": 3.63, "gap_is_direct": true, "least_direct_gap_eV": 3.63, "density_g_per_cm3": 5.01, "volume_Å3_per_atom": 11.99, "magnetic_order": "none", "dimensions_of_bonding": 3, "is_polar": false, "nearest_neighbours_Å": {"Si–O": 1.61, "In–O": 2.12}, "neighbours": {"In": "6 O (2 at 2.12, 2 at 2.15 and 2 at 2.25 Å)", "Si": "4 O (1 at 1.61, 1 at 1.62 and 2 at 1.63 Å) [SiO₄ tetrahedron, angles 105 to 112°]", "O1": "2 Si at 1.61 Å (180° apart)", "O2": "1 Si at 1.62 Å and 2 In at 2.15 Å", "O3": "1 Si at 1.63 Å and 2 In at 2.12 and 2.25 Å"}, "shortest_distances_of_other_pairs_Å": {"Si–Si": 3.22, "In–In": 3.32, "In–Si": 3.4}, "lowest_mixture_of_other_formulas": [{"formula": "SiO2", "space_group": "P3_221", "share_of_atoms": 0.545, "formation_energy_eV_per_atom": -3.021, "structure_is_from": "the Materials Project"}, {"formula": "In2O3", "space_group": "Ia-3", "share_of_atoms": 0.455, "formation_energy_eV_per_atom": -1.851, "structure_is_from": "the Materials Project"}], "energy_above_that_mixture_meV_per_atom": -22}, "measured": ["Measured at 300 K: a = 6.626 Å, b = 8.604 Å, c = 4.707 Å and β = 102.94° (Patzke et al., Zeitschrift für Kristallographie - New Crystal Structures 215, 15, 2000; COD 8101227). The relaxed volume is 0.8% larger. In the measured cell, the relaxed fractional coordinates put every atom within 0.01 Å of its measured place.", "Measured: density 5112 kg/m³.", "Measured: volume 11.89 Å³/atom (300 K, diffraction)."], "structure": {"cell": {"a": 6.65, "b": 8.634, "c": 4.711, "beta": 102.82}, "sites": [["In", "4g", 0, 0.3078, 0], ["Si", "4i", 0.2201, 0, 0.4101], ["O", "2c", 0, 0, 0.5], ["O", "4i", 0.3897, 0, 0.7171], ["O", "8j", 0.2348, 0.1557, 0.2186]], "relaxed_in": "r²SCAN", "before_relaxation": {"source": "a measured one from the Crystallography Open Database", "space_group": "C2/m", "cell": {"a": 6.626, "b": 8.604, "c": 4.707, "beta": 102.94}, "sites": [["In", "4g", 0, 0.3077, 0], ["Si", "4i", 0.2203, 0, 0.4101], ["O", "2c", 0, 0, 0.5], ["O", "4i", 0.3902, 0, 0.7177], ["O", "8j", 0.2348, 0.1564, 0.2183]]}}, "notes_on_the_results": {"notes": ["Through its 6 O, In shares edges with 3 In, and corners with 6 Si. Through its 4 O, Si shares corners with 6 In and 1 Si (Si–O–Si 180°).", "Learned potentials relaxed some other structures of this formula and put them higher, and DFT didn't calculate them. The nearest is in space group Fd-3m, and is estimated to lie about 115 meV per atom higher.", "The relaxed crystal is itself among the listed phases, one from the Materials Project, and the Materials Project or the COD lists a sample in its space group.", "No moments survive from a start with parallel spins.", "The band gap is direct, at Γ."]}, "run_times": {"relaxation_and_ground_state": ["r²SCAN single point, 2 runs (11 atoms): 6 s (80 k-points, spin-polarised) and 20 s (288 k-points) on 4 vCPUs (AMD EPYC).", "r²SCAN relaxation (11 atoms, 80 k-points, 5 steps): 11 s on 4 vCPUs (Intel Xeon 6975P-C).", "r²SCAN single point with band energies (11 atoms, 80 k-points, bands at 148 k-points): 3 s on 16 vCPUs (AMD EPYC).", "r²SCAN single point with band energies (11 atoms, 80 k-points, bands at 30 k-points): 8 s on 4 vCPUs (AMD EPYC).", "Together these used 3.8 vCPU-minutes."]}}